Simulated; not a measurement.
{"material": "BeCu on 3C-SiC(001)", "family": "contacts to silicon carbide", "design": {"semiconductor": "3C-SiC", "face": "(001)", "contact": "BeCu"}, "name": "BeCu on 3C-SiC(001)", "semiconductor": "3C-SiC", "semiconductor_face": "(001)", "contact": "BeCu", "contact_structure": "relaxed from COD 9008807", "contact_space_group": "Pm-3m", "spin": "none, so any magnetic order is left out", "terminating_element": null, "segregated_element": null, "method": "Periodic cells of alternating semiconductor and contact, each with two interfaces and its own orientation of the contact, which takes the strain. The learned potential PET-MAD chose each cell's endings and arrangement. Our DFT code then relaxed all but the semiconductor's middle in r²SCAN (PAW, 480 eV). A barrier joins r²SCAN's Fermi level to the bulk's HSE06 band edges through the electrostatic potential in that middle, with spin–orbit coupling in the valence edge. It and the interface energy are means of the cell's two interfaces. The interface energy is against the bulk semiconductor and the strained contact, whose strain energy is the learned potential's, at the chemical potentials given, which are in the middle of any range that is left free, and against the pure element for any added atoms. That with no reservoir has each cell at the potentials that favour it least, of those that the two crystals allow. A relaxation has settled once its forces are under 0.12 eV/Å and the next step promises under 0.03 eV, or once they are under 0.35 eV/Å and two steps have gained under 0.03 eV.", "check_against_measurements": {"summary": "This method failed its comparison with measurements on such contacts. Against 8 published barriers of cleanly laid or reacted contacts on bare 6H-SiC, it was 0.39 eV off (root mean square), and 0.18 eV too high on average. Seven more, on oxygen-covered 3C-SiC, were 0.71 eV too low. Over all 15, the difference between two contacts was 0.51 eV off, which is worse than the 0.41 eV of predicting none, and had the right sign in only 12 of 23 pairs that differ by 0.2 eV or more. Most compounds, and interface energies, are unchecked. The calculated gaps are 0.11 to 0.14 eV under the measured ones in Hara's thesis (Kyoto University). So these values are this method's, and aren't known to be a real contact's.", "properties": {}}, "notes": ["every interface is clean and at 0 K; the search lets the outer 3 to 4 Å of each crystal mix, which for a reactive metal can take up most or all of the contact, as that may be only 11 Å thick", "the search is short and can miss the lowest arrangement, and the barriers have no image lowering or band bending", "the k-mesh is shifted to leave out the zone's centre, so states at a band's very edge aren't sampled; a negative barrier means that the Fermi level lies in the band, and its size is rough", "VASP supplied the band edges' small steps from the k-mesh to the true extrema, and the spin–orbit shift"], "electron_barrier_eV": 0.57, "hole_barrier_eV": 1.65, "hse06_band_gap_eV": 2.22, "interface_energy_J_per_m2": 2.09, "interface_energy_with_no_reservoir_J_per_m2": 2.49, "values_are": "means over the cells", "cells_without_a_result": 0, "barrier_standard_error_eV": 0.19, "barrier_standard_error_is": "from the 0.27 eV by which such a contact's cells usually scatter", "chemical_potentials_against_the_elements_eV": {"Si": -0.36, "C": -0.36, "Be": -0.11, "Cu": -0.11}, "cells": [{"contact_face": "(100)", "contact_strains_percent": [3.0, 3.0], "area_angstrom2": 37.9, "formula": "C44Be32Cu25Si40", "electron_barrier_eV": 0.69, "hole_barrier_eV": 1.53, "interface_energy_J_per_m2": 2.23, "k_mesh": [4, 4, 1], "largest_force_eV_per_angstrom": 0.04, "relaxation_settled": true, "thickest_mixed_layer_angstrom": 0.0, "contact_atoms": 57, "contact_atoms_over_3.6_angstrom_from_the_semiconductors": 35, "structure_from_the_learned_potential": {"lattice_angstrom": [[6.157, 0.0, 0.0], [0.0, 6.157, 0.0], [2.12, -2.771, 37.457]], "species": ["Be", "Be", "Be", "Be", "Be", "Cu", "Cu", "Cu", "Cu", "Cu", "Be", "Be", "Be", "Be", "Be", "Be", "C", "C", "C", "C", "Si", "Si", "Si", "Si", "C", "C", "C", "C", "Si", "Si", "Si", "Si", "C", "C", "C", "C", "Si", "Si", "Si", "Si", "C", "C", "C", "C", "Si", "Si", "Si", "Si", "C", "C", "C", "C", "Si", "Si", "Si", "Si", "C", "C", "C", "C", "Si", "Si", "Si", "Si", "C", "C", "C", "C", "Si", "Si", "Si", "Si", "C", "C", "C", "C", "Si", "Si", "Si", "Si", "C", "C", "C", "C", "Si", "Si", "Si", "Si", "C", "C", "C", "C", "Si", "Si", "Si", "Si", "C", "C", "C", "C", "Be", "Be", "Be", "Be", "Be", "Be", "Cu", "Cu", "Cu", "Cu", "Cu", "Be", "Be", "Be", "Be", "Be", "Cu", "Cu", "Cu", "Cu", "Cu", "Be", "Be", "Be", "Be", "Be", "Cu", "Cu", "Cu", "Cu", "Cu", "Be", "Be", "Be", "Be", "Be", "Cu", "Cu", "Cu", "Cu", "Cu"], "cartesian_positions_angstrom": [[1.573, 1.554, -15.478], [2.937, 5.194, -15.366], [0.201, 4.081, -15.364], [3.994, 2.937, -15.332], [5.302, 0.168, -15.317], [1.979, 3.336, -14.217], [1.167, 5.935, -14.204], [5.805, 2.126, -14.172], [3.496, 0.994, -14.156], [4.635, 4.624, -13.86], [1.545, 1.555, -12.694], [1.534, 4.617, -12.466], [6.057, 0.026, -12.312], [3.185, 3.07, -12.3], [3.108, 6.1, -12.231], [6.103, 3.143, -12.217], [3.034, 1.523, -11.504], [0.05, 1.567, -11.5], [0.045, 4.656, -11.43], [3.027, 4.592, -11.426], [4.618, 1.544, -10.458], [4.615, 4.623, -10.407], [1.54, 1.545, -10.32], [1.538, 4.624, -10.24], [4.62, 0.016, -9.303], [4.616, 3.072, -9.303], [1.536, 3.069, -9.218], [1.541, 0.021, -9.218], [3.1, 0.015, -8.172], [6.138, 0.011, -8.171], [3.096, 3.076, -8.172], [6.135, 3.072, -8.171], [6.147, 4.62, -7.086], [3.088, 4.623, -7.087], [3.089, 1.545, -7.073], [6.146, 1.542, -7.072], [1.539, 4.62, -6.001], [1.539, 1.542, -5.994], [4.617, 4.62, -5.987], [4.617, 1.541, -5.979], [1.539, 0.0, -4.904], [1.539, 3.082, -4.904], [4.618, 0.0, -4.895], [4.618, 3.082, -4.895], [3.079, 3.079, -3.81], [3.079, 0.0, -3.81], [6.157, 3.079, -3.81], [6.157, 0.0, -3.81], [3.079, 4.618, -2.721], [3.079, 1.539, -2.721], [6.157, 4.618, -2.721], [6.157, 1.539, -2.721], [4.618, 1.539, -1.633], [4.618, 4.618, -1.633], [1.539, 1.539, -1.633], [1.539, 4.618, -1.633], [4.618, 3.079, -0.544], [4.618, 0.0, -0.544], [1.539, 3.079, -0.544], [1.539, 0.0, -0.544], [0.0, 0.0, 0.544], [0.0, 3.079, 0.544], [3.079, 0.0, 0.544], [3.079, 3.079, 0.544], [0.0, 1.539, 1.633], [0.0, 4.618, 1.633], [3.079, 1.539, 1.633], [3.079, 4.618, 1.633], [1.539, 4.618, 2.721], [1.539, 1.539, 2.721], [4.618, 4.618, 2.721], [4.618, 1.539, 2.721], [1.539, 0.0, 3.81], [1.539, 3.079, 3.81], [4.618, 0.0, 3.81], [4.618, 3.079, 3.81], [3.079, 3.078, 4.9], [3.079, -0.002, 4.909], [6.158, 3.078, 4.893], [6.157, -0.002, 4.904], [6.156, 1.548, 5.983], [0.002, 4.606, 5.984], [3.078, 1.547, 5.996], [3.081, 4.607, 5.997], [1.53, 1.556, 7.082], [4.629, 4.594, 7.084], [4.625, 1.553, 7.083], [1.533, 4.597, 7.083], [1.524, -0.001, 8.13], [4.634, 6.151, 8.131], [1.528, 3.077, 8.212], [4.629, 3.072, 8.213], [3.079, 6.151, 9.15], [0.001, 6.152, 9.232], [3.078, 3.072, 9.316], [0.001, 3.074, 9.367], [3.047, 4.658, 10.338], [3.111, 1.485, 10.338], [6.137, 4.661, 10.412], [0.023, 1.49, 10.415], [4.559, 4.559, 11.129], [1.604, 1.57, 11.145], [4.634, 1.646, 11.216], [1.523, 4.511, 11.222], [3.085, 6.148, 11.376], [6.15, 0.0, 11.604], [3.088, 3.088, 12.771], [0.554, 1.944, 13.069], [5.584, 4.257, 13.08], [1.776, 5.77, 13.12], [4.37, 0.43, 13.128], [1.384, 3.747, 14.228], [4.771, 2.444, 14.242], [2.513, 1.388, 14.274], [3.629, 4.806, 14.272], [6.152, 0.02, 14.384], [0.601, 1.905, 15.586], [4.282, 0.601, 15.616], [1.863, 5.588, 15.611], [5.547, 4.294, 15.595], [3.076, 3.099, 15.65], [2.446, 1.262, 16.907], [6.15, 0.02, 16.884], [3.701, 4.928, 16.919], [1.245, 3.726, 16.894], [4.909, 2.467, 16.895], [0.603, 1.875, 18.161], [4.296, 0.627, 18.185], [1.836, 5.559, 18.182], [5.556, 4.327, 18.185], [3.083, 3.094, 18.212], [2.44, 1.238, 19.458], [6.137, 0.03, 19.462], [3.695, 4.94, 19.482], [1.246, 3.702, 19.473], [4.935, 2.488, 19.463], [0.611, 1.866, 20.721], [4.274, 0.651, 20.752], [1.805, 5.552, 20.772], [5.58, 4.337, 20.779], [3.104, 3.074, 20.764]]}, "structure_relaxed_in_r2scan": {"lattice_angstrom": [[6.157, 0.0, 0.0], [0.0, 6.157, 0.0], [2.096, -2.772, 37.402]], "species": ["Be", "Be", "Be", "Be", "Be", "Cu", "Cu", "Cu", "Cu", "Cu", "Be", "Be", "Be", "Be", "Be", "Be", "C", "C", "C", "C", "Si", "Si", "Si", "Si", "C", "C", "C", "C", "Si", "Si", "Si", "Si", "C", "C", "C", "C", "Si", "Si", "Si", "Si", "C", "C", "C", "C", "Si", "Si", "Si", "Si", "C", "C", "C", "C", "Si", "Si", "Si", "Si", "C", "C", "C", "C", "Si", "Si", "Si", "Si", "C", "C", "C", "C", "Si", "Si", "Si", "Si", "C", "C", "C", "C", "Si", "Si", "Si", "Si", "C", "C", "C", "C", "Si", "Si", "Si", "Si", "C", "C", "C", "C", "Si", "Si", "Si", "Si", "C", "C", "C", "C", "Be", "Be", "Be", "Be", "Be", "Be", "Cu", "Cu", "Cu", "Cu", "Cu", "Be", "Be", "Be", "Be", "Be", "Cu", "Cu", "Cu", "Cu", "Cu", "Be", "Be", "Be", "Be", "Be", "Cu", "Cu", "Cu", "Cu", "Cu", "Be", "Be", "Be", "Be", "Be", "Cu", "Cu", "Cu", "Cu", "Cu"], "cartesian_positions_angstrom": [[1.594, 1.553, -15.478], [2.932, 5.182, -15.398], [0.241, 4.099, -15.385], [4.043, 2.945, -15.352], [5.297, 0.171, -15.345], [2.005, 3.334, -14.216], [1.177, 5.935, -14.212], [5.856, 2.074, -14.168], [3.493, 1.042, -14.156], [4.648, 4.645, -13.9], [1.552, 1.539, -12.692], [1.527, 4.624, -12.486], [6.078, 0.022, -12.317], [3.148, 3.069, -12.278], [3.102, 6.099, -12.248], [6.122, 3.134, -12.217], [3.036, 1.52, -11.507], [0.039, 1.561, -11.508], [0.038, 4.648, -11.436], [3.02, 4.596, -11.429], [4.616, 1.541, -10.457], [4.611, 4.621, -10.404], [1.536, 1.541, -10.328], [1.532, 4.62, -10.245], [4.617, 0.013, -9.305], [4.612, 3.07, -9.304], [1.533, 3.064, -9.229], [1.536, 0.019, -9.229], [3.097, 0.013, -8.175], [6.135, 0.009, -8.174], [3.094, 3.074, -8.176], [6.132, 3.07, -8.175], [6.146, 4.618, -7.09], [3.086, 4.621, -7.091], [3.087, 1.543, -7.078], [6.145, 1.54, -7.077], [1.538, 4.619, -6.002], [1.538, 1.54, -5.996], [4.616, 4.619, -5.989], [4.616, 1.54, -5.981], [1.539, 0.0, -4.905], [1.539, 3.08, -4.906], [4.617, -0.0, -4.897], [4.617, 3.081, -4.897], [3.079, 3.079, -3.81], [3.079, 0.0, -3.81], [6.157, 3.079, -3.81], [6.157, 0.0, -3.81], [3.079, 4.618, -2.721], [3.079, 1.539, -2.721], [6.157, 4.618, -2.721], [6.157, 1.539, -2.721], [4.618, 1.539, -1.633], [4.618, 4.618, -1.633], [1.539, 1.539, -1.633], [1.539, 4.618, -1.633], [4.618, 3.079, -0.544], [4.618, 0.0, -0.544], [1.539, 3.079, -0.544], [1.539, 0.0, -0.544], [0.0, 0.0, 0.544], [0.0, 3.079, 0.544], [3.079, 0.0, 0.544], [3.079, 3.079, 0.544], [0.0, 1.539, 1.633], [0.0, 4.618, 1.633], [3.079, 1.539, 1.633], [3.079, 4.618, 1.633], [1.539, 4.618, 2.721], [1.539, 1.539, 2.721], [4.618, 4.618, 2.721], [4.618, 1.539, 2.721], [1.539, 0.0, 3.81], [1.539, 3.079, 3.81], [4.618, 0.0, 3.81], [4.618, 3.079, 3.81], [3.079, 3.078, 4.901], [3.079, -0.001, 4.909], [6.157, 3.078, 4.894], [6.157, -0.001, 4.904], [6.156, 1.547, 5.988], [0.002, 4.607, 5.988], [3.078, 1.546, 6.001], [3.08, 4.608, 6.002], [1.529, 1.558, 7.087], [4.629, 4.595, 7.088], [4.625, 1.556, 7.087], [1.533, 4.598, 7.087], [1.525, -0.0, 8.142], [4.636, 6.153, 8.143], [1.529, 3.078, 8.216], [4.631, 3.074, 8.217], [3.08, 6.153, 9.159], [0.002, 6.155, 9.242], [3.08, 3.073, 9.318], [0.002, 3.076, 9.371], [3.054, 4.659, 10.351], [3.106, 1.485, 10.345], [6.139, 4.658, 10.419], [0.023, 1.497, 10.426], [4.566, 4.576, 11.148], [1.601, 1.56, 11.16], [4.633, 1.619, 11.212], [1.522, 4.538, 11.219], [3.084, 6.151, 11.397], [6.154, -0.0, 11.606], [3.086, 3.098, 12.828], [0.509, 1.923, 13.079], [5.624, 4.287, 13.097], [1.771, 5.759, 13.131], [4.37, 0.435, 13.135], [1.383, 3.723, 14.268], [4.766, 2.464, 14.271], [2.528, 1.371, 14.307], [3.621, 4.83, 14.328], [6.148, 0.023, 14.407], [0.611, 1.896, 15.581], [4.286, 0.608, 15.612], [1.854, 5.588, 15.614], [5.54, 4.294, 15.589], [3.072, 3.097, 15.663], [2.452, 1.262, 16.883], [6.144, 0.021, 16.865], [3.695, 4.933, 16.883], [1.242, 3.731, 16.864], [4.909, 2.459, 16.862], [0.602, 1.872, 18.138], [4.297, 0.623, 18.166], [1.833, 5.563, 18.175], [5.548, 4.332, 18.165], [3.082, 3.098, 18.185], [2.444, 1.243, 19.45], [6.133, 0.024, 19.469], [3.687, 4.944, 19.466], [1.251, 3.714, 19.467], [4.925, 2.483, 19.451], [0.609, 1.868, 20.663], [4.276, 0.647, 20.717], [1.813, 5.563, 20.75], [5.57, 4.327, 20.746], [3.095, 3.082, 20.715]]}}, {"contact_face": "(110)", "contact_strains_percent": [-0.3, -6.0], "area_angstrom2": 56.9, "formula": "C54Be40Cu42Si60", "electron_barrier_eV": 0.45, "hole_barrier_eV": 1.77, "interface_energy_J_per_m2": 1.96, "k_mesh": [4, 4, 1], "largest_force_eV_per_angstrom": 0.084, "relaxation_settled": true, "thickest_mixed_layer_angstrom": 0.0, "contact_atoms": 82, "contact_atoms_over_3.6_angstrom_from_the_semiconductors": 60, "structure_from_the_learned_potential": {"lattice_angstrom": [[6.157, 0.0, 0.0], [0.0, 9.236, 0.0], [-0.5, 3.047, 35.161]], "species": ["Be", "Be", "Be", "Cu", "Cu", "Cu", "Cu", "Cu", "Cu", "Be", "Be", "Be", "Be", "Be", "Cu", "Cu", "Cu", "Cu", "Be", "Be", "Cu", "Cu", "Be", "Si", "Si", "Si", "Si", "Si", "Si", "C", "C", "C", "C", "C", "C", "Si", "Si", "Si", "Si", "Si", "Si", "C", "C", "C", "C", "C", "C", "Si", "Si", "Si", "Si", "Si", "Si", "C", "C", "C", "C", "C", "C", "Si", "Si", "Si", "Si", "Si", "Si", "C", "C", "C", "C", "C", "C", "Si", "Si", "Si", "Si", "Si", "Si", "C", "C", "C", "C", "C", "C", "Si", "Si", "Si", "Si", "Si", "Si", "C", "C", "C", "C", "C", "C", "Si", "Si", "Si", "Si", "Si", "Si", "C", "C", "C", "C", "C", "C", "Si", "Si", "Si", "Si", "Si", "Si", "C", "C", "C", "C", "C", "C", "Si", "Si", "Si", "Si", "Si", "Si", "C", "C", "C", "C", "C", "C", "Si", "Si", "Si", "Si", "Si", "Si", "Cu", "Cu", "Be", "Be", "Cu", "Cu", "Cu", "Cu", "Be", "Be", "Be", "Be", "Be", "Be", "Cu", "Cu", "Be", "Cu", "Be", "Cu", "Be", "Cu", "Cu", "Cu", "Be", "Cu", "Be", "Cu", "Be", "Cu", "Be", "Cu", "Be", "Cu", "Be", "Cu", "Be", "Cu", "Be", "Cu", "Be", "Cu", "Be", "Cu", "Be", "Cu", "Be", "Cu", "Be", "Cu", "Be", "Cu", "Be", "Cu", "Be", "Cu", "Be", "Cu", "Be"], "cartesian_positions_angstrom": [[3.072, 7.73, -14.356], [1.016, 4.679, -14.315], [5.143, 1.53, -14.326], [3.093, 0.754, -14.324], [3.061, 5.464, -14.317], [1.018, 2.358, -14.284], [5.14, 3.854, -14.284], [0.998, 6.977, -14.276], [5.154, 8.473, -14.274], [3.081, 3.104, -14.254], [1.013, 0.072, -14.25], [5.141, 6.14, -14.232], [3.902, 4.709, -12.419], [2.257, 1.507, -12.419], [1.951, 3.783, -12.409], [4.214, 2.435, -12.405], [4.068, 7.014, -12.404], [2.074, 8.443, -12.405], [1.978, 6.107, -12.385], [4.166, 0.115, -12.392], [6.059, 5.167, -12.303], [0.1, 1.031, -12.31], [6.153, 7.713, -12.256], [4.847, 4.634, -10.338], [1.232, 4.653, -10.335], [4.918, 1.512, -10.339], [1.307, 1.532, -10.337], [1.268, 7.713, -10.314], [4.887, 7.687, -10.309], [1.517, 3.094, -9.282], [4.638, 3.072, -9.283], [1.526, 6.17, -9.265], [4.63, 9.233, -9.265], [1.537, 0.006, -9.244], [4.618, 6.159, -9.242], [3.078, 3.081, -8.221], [3.073, 6.163, -8.192], [3.083, 9.238, -8.193], [-0.001, 3.082, -8.151], [6.152, 6.162, -8.139], [0.004, 0.004, -8.14], [3.079, 1.547, -7.108], [3.077, 4.616, -7.11], [3.078, 7.701, -7.095], [6.156, 1.546, -7.067], [6.157, 4.619, -7.068], [-0.001, 7.701, -7.061], [1.547, 4.616, -5.991], [4.61, 4.619, -5.992], [4.61, 1.545, -5.99], [1.547, 1.543, -5.991], [4.61, 7.697, -5.985], [1.546, 7.699, -5.985], [1.543, 3.08, -4.902], [1.543, 6.157, -4.902], [1.542, 0.004, -4.901], [4.614, 3.082, -4.902], [4.614, 6.157, -4.901], [4.614, 0.003, -4.902], [3.079, 0.0, -3.81], [3.079, 3.079, -3.81], [3.079, 6.157, -3.81], [6.157, 0.0, -3.81], [6.157, 3.079, -3.81], [6.157, 6.157, -3.81], [3.079, 1.539, -2.721], [3.079, 4.618, -2.721], [3.079, 7.696, -2.721], [6.157, 1.539, -2.721], [6.157, 4.618, -2.721], [6.157, 7.696, -2.721], [4.618, 7.696, -1.633], [4.618, 1.539, -1.633], [4.618, 4.618, -1.633], [1.539, 7.696, -1.633], [1.539, 1.539, -1.633], [1.539, 4.618, -1.633], [4.618, 0.0, -0.544], [4.618, 3.079, -0.544], [4.618, 6.157, -0.544], [1.539, 0.0, -0.544], [1.539, 3.079, -0.544], [1.539, 6.157, -0.544], [0.0, 6.157, 0.544], [0.0, 0.0, 0.544], [0.0, 3.079, 0.544], [3.079, 6.157, 0.544], [3.079, 0.0, 0.544], [3.079, 3.079, 0.544], [0.0, 7.696, 1.633], [0.0, 1.539, 1.633], [0.0, 4.618, 1.633], [3.079, 7.696, 1.633], [3.079, 1.539, 1.633], [3.079, 4.618, 1.633], [1.539, 4.618, 2.721], [1.539, 7.696, 2.721], [1.539, 1.539, 2.721], [4.618, 4.618, 2.721], [4.618, 7.696, 2.721], [4.618, 1.539, 2.721], [1.539, 6.157, 3.81], [1.539, 0.0, 3.81], [1.539, 3.079, 3.81], [4.618, 6.157, 3.81], [4.618, 0.0, 3.81], [4.618, 3.079, 3.81], [3.078, 3.077, 4.894], [3.077, 6.158, 4.901], [3.078, -0.009, 4.897], [6.159, 3.073, 4.902], [6.158, 6.155, 4.894], [6.159, 0.005, 4.897], [3.078, 1.532, 5.976], [0.001, 7.699, 5.977], [6.159, 4.614, 5.993], [3.079, 4.618, 5.993], [0.006, 1.538, 6.012], [3.074, 7.693, 6.011], [4.594, 1.533, 7.074], [4.642, 7.695, 7.075], [4.62, 4.614, 7.076], [1.54, 4.614, 7.077], [1.571, 1.529, 7.089], [1.511, 7.698, 7.088], [4.59, 3.072, 8.159], [4.617, -0.004, 8.16], [4.647, 6.155, 8.16], [1.508, 6.152, 8.172], [1.571, 3.076, 8.172], [1.54, 9.231, 8.2], [6.155, 2.886, 9.208], [3.083, 6.336, 9.21], [6.141, 0.272, 9.25], [3.096, 8.952, 9.252], [3.09, 3.242, 9.287], [6.148, 5.986, 9.288], [3.137, 5.031, 11.074], [6.108, 4.183, 11.075], [5.848, 1.622, 11.162], [3.391, 7.59, 11.168], [5.598, 8.436, 11.268], [3.646, 0.776, 11.274], [1.816, 2.428, 11.283], [1.273, 6.787, 11.287], [1.544, 9.222, 11.328], [3.992, 3.042, 11.39], [5.254, 6.171, 11.393], [4.62, 4.605, 12.971], [0.495, 3.074, 13.088], [2.587, 6.136, 13.095], [0.528, 0.78, 13.184], [2.557, 8.431, 13.188], [4.622, 9.221, 13.244], [0.506, 5.381, 13.229], [0.496, 7.719, 13.23], [2.578, 3.831, 13.229], [2.588, 1.489, 13.23], [4.639, 2.225, 13.257], [4.6, 6.985, 13.258], [3.608, 5.373, 15.043], [5.653, 6.154, 15.137], [3.597, 0.759, 15.152], [5.658, 1.517, 15.148], [1.552, 6.902, 15.083], [3.588, 7.696, 15.153], [5.632, 3.842, 15.035], [1.543, 4.606, 15.139], [1.536, 2.312, 15.075], [3.59, 3.058, 15.137], [5.65, 8.454, 15.151], [1.545, 9.224, 15.101], [2.573, 3.845, 17.041], [4.627, 4.608, 16.996], [2.57, 8.459, 17.04], [4.628, 9.224, 17.048], [0.523, 5.38, 17.04], [2.58, 6.144, 17.003], [4.623, 2.305, 17.044], [0.511, 3.079, 16.982], [0.524, 0.761, 17.035], [2.565, 1.542, 17.033], [4.627, 6.911, 17.048], [0.527, 7.68, 17.042], [1.538, 2.324, 18.934], [3.614, 3.055, 18.956], [1.56, 6.925, 18.962], [3.607, 7.682, 18.96], [5.662, 3.838, 18.936], [1.547, 4.627, 18.961], [3.604, 0.75, 18.951], [5.652, 1.53, 18.947], [5.648, 8.464, 18.964], [1.534, 9.248, 18.955], [3.602, 5.38, 18.95], [5.659, 6.151, 18.957]]}, "structure_relaxed_in_r2scan": {"lattice_angstrom": [[6.157, 0.0, 0.0], [0.0, 9.236, 0.0], [-0.527, 3.046, 35.18]], "species": ["Be", "Be", "Be", "Cu", "Cu", "Cu", "Cu", "Cu", "Cu", "Be", "Be", "Be", "Be", "Be", "Cu", "Cu", "Cu", "Cu", "Be", "Be", "Cu", "Cu", "Be", "Si", "Si", "Si", "Si", "Si", "Si", "C", "C", "C", "C", "C", "C", "Si", "Si", "Si", "Si", "Si", "Si", "C", "C", "C", "C", "C", "C", "Si", "Si", "Si", "Si", "Si", "Si", "C", "C", "C", "C", "C", "C", "Si", "Si", "Si", "Si", "Si", "Si", "C", "C", "C", "C", "C", "C", "Si", "Si", "Si", "Si", "Si", "Si", "C", "C", "C", "C", "C", "C", "Si", "Si", "Si", "Si", "Si", "Si", "C", "C", "C", "C", "C", "C", "Si", "Si", "Si", "Si", "Si", "Si", "C", "C", "C", "C", "C", "C", "Si", "Si", "Si", "Si", "Si", "Si", "C", "C", "C", "C", "C", "C", "Si", "Si", "Si", "Si", "Si", "Si", "C", "C", "C", "C", "C", "C", "Si", "Si", "Si", "Si", "Si", "Si", "Cu", "Cu", "Be", "Be", "Cu", "Cu", "Cu", "Cu", "Be", "Be", "Be", "Be", "Be", "Be", "Cu", "Cu", "Be", "Cu", "Be", "Cu", "Be", "Cu", "Cu", "Cu", "Be", "Cu", "Be", "Cu", "Be", "Cu", "Be", "Cu", "Be", "Cu", "Be", "Cu", "Be", "Cu", "Be", "Cu", "Be", "Cu", "Be", "Cu", "Be", "Cu", "Be", "Cu", "Be", "Cu", "Be", "Cu", "Be", "Cu", "Be", "Cu", "Be", "Cu", "Be"], "cartesian_positions_angstrom": [[3.086, 7.732, -14.367], [1.022, 4.688, -14.344], [5.158, 1.5, -14.363], [3.09, 0.765, -14.323], [3.089, 5.45, -14.327], [1.011, 2.352, -14.266], [5.159, 3.847, -14.272], [1.014, 6.988, -14.326], [5.173, 8.435, -14.308], [3.085, 3.101, -14.277], [1.007, 0.089, -14.243], [5.174, 6.11, -14.21], [3.918, 4.692, -12.42], [2.245, 1.486, -12.414], [1.951, 3.782, -12.446], [4.22, 2.398, -12.454], [4.078, 7.01, -12.419], [2.068, 8.408, -12.417], [1.972, 6.092, -12.483], [4.179, 0.085, -12.48], [6.074, 5.148, -12.243], [0.088, 1.01, -12.261], [6.153, 7.708, -12.237], [4.762, 4.628, -10.351], [1.328, 4.654, -10.355], [4.842, 1.52, -10.357], [1.378, 1.537, -10.352], [1.285, 7.728, -10.321], [4.856, 7.677, -10.322], [1.512, 3.096, -9.278], [4.64, 3.073, -9.276], [1.528, 6.175, -9.265], [4.623, 9.232, -9.268], [1.524, 0.013, -9.234], [4.625, 6.153, -9.235], [3.076, 3.082, -8.214], [3.076, 6.167, -8.188], [3.076, 9.235, -8.19], [-0.002, 3.083, -8.15], [6.154, 6.159, -8.136], [-0.004, 0.006, -8.136], [3.077, 1.546, -7.104], [3.076, 4.618, -7.103], [3.077, 7.701, -7.088], [6.154, 1.546, -7.063], [6.157, 4.618, -7.063], [-0.002, 7.7, -7.058], [1.546, 4.616, -5.991], [4.609, 4.619, -5.992], [4.608, 1.545, -5.991], [1.545, 1.542, -5.992], [4.61, 7.698, -5.986], [1.545, 7.7, -5.986], [1.543, 3.079, -4.9], [1.543, 6.157, -4.9], [1.543, 0.003, -4.899], [4.613, 3.081, -4.9], [4.614, 6.157, -4.899], [4.613, 0.004, -4.9], [3.079, 0.0, -3.81], [3.079, 3.079, -3.81], [3.079, 6.157, -3.81], [6.157, 0.0, -3.81], [6.157, 3.079, -3.81], [6.157, 6.157, -3.81], [3.079, 1.539, -2.721], [3.079, 4.618, -2.721], [3.079, 7.696, -2.721], [6.157, 1.539, -2.721], [6.157, 4.618, -2.721], [6.157, 7.696, -2.721], [4.618, 7.696, -1.633], [4.618, 1.539, -1.633], [4.618, 4.618, -1.633], [1.539, 7.696, -1.633], [1.539, 1.539, -1.633], [1.539, 4.618, -1.633], [4.618, 0.0, -0.544], [4.618, 3.079, -0.544], [4.618, 6.157, -0.544], [1.539, 0.0, -0.544], [1.539, 3.079, -0.544], [1.539, 6.157, -0.544], [0.0, 6.157, 0.544], [0.0, 0.0, 0.544], [0.0, 3.079, 0.544], [3.079, 6.157, 0.544], [3.079, 0.0, 0.544], [3.079, 3.079, 0.544], [0.0, 7.696, 1.633], [0.0, 1.539, 1.633], [0.0, 4.618, 1.633], [3.079, 7.696, 1.633], [3.079, 1.539, 1.633], [3.079, 4.618, 1.633], [1.539, 4.618, 2.721], [1.539, 7.696, 2.721], [1.539, 1.539, 2.721], [4.618, 4.618, 2.721], [4.618, 7.696, 2.721], [4.618, 1.539, 2.721], [1.539, 6.157, 3.81], [1.539, 0.0, 3.81], [1.539, 3.079, 3.81], [4.618, 6.157, 3.81], [4.618, 0.0, 3.81], [4.618, 3.079, 3.81], [3.077, 3.08, 4.898], [3.076, 6.16, 4.908], [3.077, -0.009, 4.901], [6.161, 3.075, 4.908], [6.16, 6.154, 4.898], [6.16, 0.008, 4.902], [3.077, 1.535, 5.966], [0.004, 7.699, 5.966], [6.162, 4.614, 5.995], [3.077, 4.62, 5.994], [0.01, 1.542, 6.013], [3.072, 7.692, 6.012], [4.59, 1.537, 7.069], [4.649, 7.695, 7.07], [4.62, 4.617, 7.081], [1.542, 4.617, 7.092], [1.579, 1.534, 7.094], [1.503, 7.699, 7.092], [4.59, 3.072, 8.156], [4.62, -0.002, 8.14], [4.652, 6.159, 8.157], [1.504, 6.158, 8.184], [1.581, 3.076, 8.187], [1.542, 9.234, 8.193], [6.154, 2.86, 9.212], [3.086, 6.374, 9.213], [6.135, 0.305, 9.232], [3.106, 8.92, 9.236], [3.106, 3.255, 9.316], [6.14, 5.98, 9.315], [3.224, 5.067, 11.071], [6.019, 4.161, 11.071], [5.816, 1.612, 11.198], [3.438, 7.609, 11.205], [5.626, 8.429, 11.203], [3.619, 0.785, 11.217], [1.755, 2.45, 11.287], [1.341, 6.768, 11.289], [1.544, 9.223, 11.376], [3.927, 3.032, 11.419], [5.318, 6.196, 11.418], [4.62, 4.606, 12.961], [0.492, 3.091, 13.105], [2.593, 6.133, 13.117], [0.522, 0.778, 13.212], [2.569, 8.445, 13.218], [4.627, 9.218, 13.169], [0.504, 5.38, 13.217], [0.497, 7.721, 13.198], [2.575, 3.845, 13.213], [2.59, 1.502, 13.206], [4.642, 2.218, 13.258], [4.606, 6.989, 13.27], [3.612, 5.358, 15.044], [5.648, 6.163, 15.141], [3.603, 0.754, 15.132], [5.659, 1.544, 15.173], [1.538, 6.903, 15.064], [3.586, 7.668, 15.167], [5.63, 3.858, 15.04], [1.541, 4.612, 15.125], [1.542, 2.322, 15.055], [3.594, 3.054, 15.123], [5.642, 8.456, 15.139], [1.54, 9.232, 15.103], [2.555, 3.841, 17.038], [4.617, 4.607, 17.029], [2.575, 8.472, 17.033], [4.622, 9.236, 17.042], [0.527, 5.376, 17.05], [2.574, 6.158, 16.98], [4.604, 2.309, 17.054], [0.503, 3.06, 16.976], [0.521, 0.75, 17.04], [2.554, 1.542, 17.016], [4.627, 6.914, 17.062], [0.534, 7.675, 17.046], [1.546, 2.323, 18.947], [3.605, 3.071, 18.983], [1.539, 6.908, 18.969], [3.587, 7.674, 18.981], [5.659, 3.834, 18.928], [1.542, 4.623, 18.998], [3.587, 0.739, 18.963], [5.647, 1.532, 18.92], [5.63, 8.462, 18.963], [1.525, 9.228, 18.966], [3.586, 5.389, 18.95], [5.648, 6.144, 18.966]]}}], "notes_on_the_results": {"notes": ["the search could add or remove atoms at the chemical potentials given, as if from a reservoir, and the interface energy includes what that gained; had the two crystals been their only source, with pure elements left over, the same cells would give 2.49 J/m², or less if those elements reacted in turn"]}, "run_times": ["structure search with the learned potential PET-MAD, 2 runs (141 to 196 atoms): 691 to 903 s each on 16 vCPUs (AMD EPYC, Intel Xeon).", "r²SCAN relaxation in our DFT code, 2 runs (141 to 196 atoms): 94 to 141 s each on 16 vCPUs (AMD EPYC, Intel Xeon).", "r²SCAN single point in our DFT code (141 atoms): 492 s on 16 vCPUs (Intel Xeon).", "r²SCAN single point in our DFT code (196 atoms): 238 s on 16 vCPUs (AMD EPYC)."]}